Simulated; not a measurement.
{"material": "amorphous SiO₂/largely crystalline HfO₂ with an oxide layer of 50% Ba and 50% W", "family": "dipole layers between amorphous silica and largely crystalline hafnia", "design": {"dopant": "Ba", "codopant": "W", "share": 50}, "added_cations_1e14_per_cm2": {"Ba": 3.63, "W": 3.63}, "method": "Learned potentials made this structure. NEP89 quenched the two films, and PET-MAD relaxed them, and then, with every mass set to 25 u, melted the middle of the stack at 5000 K, held it at 3200 K for 4.5 ps, cooled it to 1400 K in 9 ps and then to 100 K, and relaxed it. r²SCAN at 500 eV (PAW, Γ point, dipole correction) then relaxed it for up to 12 steps, towards 0.12 eV/Å. Atoms tagged 0 stayed where the potentials put them, and those tagged 2 moved as one body. The undoped stacks' and crystalline oxides' values were calculated beforehand in the DFT code, with the same PAW files. A threshold shift is the vacuum step of a blank, which is the same stack with a layer of HfO₂, less this stack's.", "check_against_measurements": "This method missed its check: for six elements, differences between mean shifts were 0.32 V off, where 0.25 was allowed and predicting no change gives 0.44. That supports a large change's direction, and not its size. The other quantities are unchecked. No measured shift was compared for Ba. No measured shift was compared for W.", "limits": "There is no silicon channel, gate metal or fixed charge, and the layer was put at the interface by hand. The potentials have no explicit long-range electrostatics. PET-MAD's energies favour large dipoles more than r²SCAN's do, so it probably exaggerates differences between layers. The slab's free faces can set its gap. The melt's height is fixed by an assumed volume for each oxide, which the added thickness mostly repeats.", "note": "This is one small glass. Its step scatters from glass to glass by 0.6 to 1.2 V, depending on the layer, so only the mean of many is a prediction. A state's shares are as the DFT code divides it among the atoms, and another division would give other shares.", "zero_of_the_shifts": "The blank only adds HfO₂ to HfO₂, which should shift nothing, yet its vacuum step lies 0.26 ± 0.05 V from that of the stack with no layer, for an unknown cause. So the zero of these shifts is unsure by about that much, and those from the blank were mostly more negative than the measured ones.", "threshold_shift_of_all_cells_V": {"mean": -0.804, "standard_error": 0.086, "cells": 128, "mean_from_the_stack_with_no_layer": -0.54}, "r2SCAN": {"vacuum_step_hafnia_less_silica_eV": -1.123, "slab_gap_eV": 3.396, "highest_filled_state_shares": {"O": 0.94, "Si": 0.04, "Hf": 0.0, "W": 0.0, "Ba": 0.01}, "lowest_empty_state_shares": {"O": 0.43, "Si": 0.0, "Hf": 0.07, "W": 0.49, "Ba": 0.02}, "threshold_shift_V": -0.88, "largest_force_left_eV_per_angstrom": 0.299, "dopants": {"Ba": {"effective_coordination_number": 6.68, "oxygen_bond_angstrom": 2.767, "share_of_its_oxygens_on_Si": 0.67, "share_of_its_oxygens_on_Hf": 0.04}, "W": {"effective_coordination_number": 3.96, "oxygen_bond_angstrom": 1.798, "share_of_its_oxygens_on_Si": 0.18, "share_of_its_oxygens_on_Hf": 0.41}}, "Si_O_Si_bridges": 44, "oxygens_on_one_Si": 8, "O_O_bonds": 0}, "structure_from_the_learned_potentials": {"cell_angstrom": [10.5, 10.5, 31.0], "elements": "O O Si O Si Si Si O O O O Si O O O O O O O Si O Si O Si O Si Si O O Si O Si O O O O O Si O O Si O Si Si O O Si O O O O Si Si O O O Si O Si O O O O O O O O Si O Si Si O Hf O O Hf O Hf O O Hf O Hf O O O O O Hf Hf O O Hf O O O O Hf O O Hf O O O O O O O Hf Hf O O O O Hf O Hf O Hf Hf O O Hf Hf Hf O O Hf O O Hf O Hf O O O O Hf O Hf O O O O O O O O O W Ba Ba O O O O Ba W Ba O O W W O O O O O", "tags": "011100011011011010010101011011011011110001000101111110110001100010011101221111111222212112211211212112111122122121222221122211212222211122112121111111111111111111111111", "positions_angstrom": [[1.367, 3.552, 9.251], [1.424, 4.667, 11.706], [6.74, 5.094, 9.723], [4.797, 4.507, 12.884], [2.68, 0.043, 7.456], [1.785, 3.06, 7.755], [7.221, 2.867, 6.14], [2.763, 6.76, 13.682], [8.923, 8.666, 10.948], [1.906, 1.447, 7.688], [6.374, 8.76, 11.398], [5.395, 7.503, 11.353], [5.672, 4.278, 8.843], [0.187, 6.279, 13.534], [5.359, 7.088, 12.918], [3.459, 10.0, 8.802], [3.302, 2.496, 13.235], [0.466, 3.497, 6.83], [2.461, 7.602, 8.782], [2.298, 1.245, 12.731], [6.526, 1.433, 5.739], [1.376, 7.355, 13.22], [8.234, 2.994, 7.492], [7.598, 9.579, 10.781], [9.153, 5.465, 6.762], [5.726, 5.644, 13.53], [5.698, 1.764, 15.42], [6.089, 9.77, 6.973], [7.556, 0.46, 11.634], [6.714, 1.516, 12.514], [8.081, 5.749, 9.081], [0.032, 8.955, 11.075], [1.509, 1.991, 11.467], [5.876, 3.805, 6.353], [7.044, 1.449, 16.379], [0.994, 7.797, 11.671], [5.941, 6.231, 10.55], [1.89, 3.422, 10.779], [10.291, 7.312, 8.075], [7.688, 7.738, 7.55], [4.943, 3.433, 7.664], [9.57, 10.127, 14.777], [8.811, 6.591, 7.883], [9.366, 3.856, 6.61], [3.839, 0.305, 6.308], [3.943, 8.052, 10.887], [5.399, 0.698, 6.705], [3.525, 3.507, 10.765], [9.482, 4.44, 12.135], [7.266, 5.273, 13.223], [3.145, 10.451, 12.499], [0.344, 4.767, 12.936], [7.943, 4.161, 12.257], [5.242, 8.067, 8.763], [7.274, 4.049, 10.818], [1.225, 0.941, 13.98], [3.756, 8.474, 9.334], [8.5, 3.417, 5.22], [6.584, 8.789, 8.14], [5.496, 2.164, 11.693], [0.676, 3.8, 14.14], [1.533, 9.385, 7.16], [3.312, 3.668, 7.453], [7.314, 9.8, 9.189], [6.135, 1.071, 13.955], [0.505, 9.265, 9.552], [5.182, 1.82, 7.895], [0.314, 10.072, 13.798], [7.776, 2.689, 12.919], [4.308, 3.161, 12.132], [1.046, 8.33, 8.338], [0.037, 10.138, 12.182], [8.434, 9.525, 24.245], [4.936, 0.461, 25.772], [2.872, 6.648, 19.682], [1.392, 10.465, 20.357], [1.424, 9.247, 22.028], [5.049, 5.078, 20.21], [10.154, 1.031, 20.141], [4.843, 9.198, 22.113], [10.206, 2.433, 21.707], [10.181, 5.393, 23.964], [1.429, 4.274, 24.249], [3.184, 0.137, 23.961], [3.182, 5.384, 23.954], [1.567, 9.716, 18.327], [10.184, 0.142, 23.953], [8.601, 3.968, 21.978], [1.523, 5.264, 20.538], [6.684, 6.86, 25.346], [1.432, 0.459, 25.774], [4.907, 1.448, 21.925], [4.94, 10.482, 20.438], [1.429, 2.901, 25.723], [1.09, 7.157, 17.688], [0.939, 4.382, 17.268], [4.929, 2.903, 25.727], [8.292, 5.271, 20.431], [3.181, 2.859, 23.767], [8.476, 9.224, 22.123], [6.667, 2.504, 21.666], [8.431, 5.713, 25.78], [3.144, 1.107, 20.132], [1.433, 4.005, 22.135], [1.492, 6.705, 21.937], [1.445, 1.443, 21.922], [10.182, 8.116, 23.766], [6.683, 8.114, 23.763], [6.61, 7.768, 21.66], [10.183, 6.863, 25.352], [4.933, 5.711, 25.768], [4.791, 6.63, 21.613], [10.184, 2.866, 23.766], [6.69, 6.406, 20.052], [3.184, 6.858, 25.342], [3.183, 8.11, 23.758], [10.184, 1.609, 25.347], [6.685, 0.142, 23.956], [6.684, 1.607, 25.351], [3.194, 2.574, 21.626], [7.38, 6.509, 17.024], [8.434, 0.459, 25.773], [1.433, 9.524, 24.245], [3.183, 1.608, 25.351], [10.131, 7.781, 21.649], [6.658, 1.136, 20.143], [8.432, 8.155, 25.719], [3.18, 7.845, 21.677], [4.932, 8.152, 25.716], [8.435, 2.901, 25.721], [4.932, 4.27, 24.248], [6.684, 5.389, 23.957], [8.433, 4.276, 24.251], [9.958, 1.989, 17.508], [6.659, 9.149, 20.314], [8.378, 6.713, 21.906], [1.435, 8.153, 25.718], [4.934, 9.524, 24.245], [8.434, 1.413, 21.909], [8.384, 10.398, 20.406], [1.435, 5.712, 25.775], [7.955, 10.164, 18.215], [6.678, 2.862, 23.77], [10.193, 6.112, 20.219], [7.743, 4.024, 16.138], [5.477, 5.855, 15.121], [4.797, 0.599, 16.088], [3.214, 4.059, 20.155], [8.757, 4.502, 18.513], [6.45, 5.106, 16.592], [9.382, 2.188, 15.0], [2.847, 4.564, 15.266], [5.231, 3.275, 15.513], [1.15, 8.709, 14.155], [3.211, 9.054, 20.064], [4.949, 3.978, 22.054], [4.097, 9.056, 14.439], [6.421, 10.334, 17.211], [9.437, 8.428, 16.801], [10.068, 9.001, 20.091], [3.6, 8.045, 17.058], [10.24, 3.546, 18.215], [2.428, 8.093, 18.334], [5.128, 10.087, 18.419], [5.366, 4.866, 18.048], [6.599, 8.995, 16.123], [6.685, 3.885, 20.211], [0.39, 3.496, 19.936]]}, "structure_after_r2SCAN": {"cell_angstrom": [10.5, 10.5, 31.0], "elements": "O O Si O Si Si Si O O O O Si O O O O O O O Si O Si O Si O Si Si O O Si O Si O O O O O Si O O Si O Si Si O O Si O O O O Si Si O O O Si O Si O O O O O O O O Si O Si Si O Hf O O Hf O Hf O O Hf O Hf O O O O O Hf Hf O O Hf O O O O Hf O O Hf O O O O O O O Hf Hf O O O O Hf O Hf O Hf Hf O O Hf Hf Hf O O Hf O O Hf O Hf O O O O Hf O Hf O O O O O O O O O W Ba Ba O O O O Ba W Ba O O W W O O O O O", "tags": "011100011011011010010101011011011011110001000101111110110001100010011101221111111222212112211211212112111122122121222221122211212222211122112121111111111111111111111111", "positions_angstrom": [[1.367, 3.552, 9.251], [1.294, 4.562, 11.729], [6.764, 5.057, 9.739], [4.875, 4.39, 12.862], [2.68, 0.043, 7.456], [1.785, 3.06, 7.755], [7.221, 2.867, 6.14], [2.686, 6.593, 13.627], [8.907, 8.633, 10.925], [1.906, 1.447, 7.688], [6.378, 8.685, 11.393], [5.378, 7.445, 11.361], [5.672, 4.278, 8.843], [0.079, 6.192, 13.49], [5.308, 7.01, 12.928], [3.459, 10.0, 8.802], [3.264, 2.442, 13.238], [0.466, 3.497, 6.83], [2.461, 7.602, 8.782], [2.3, 1.167, 12.726], [6.526, 1.433, 5.739], [1.32, 7.222, 13.162], [8.234, 2.994, 7.492], [7.58, 9.544, 10.782], [9.153, 5.465, 6.762], [5.751, 5.569, 13.504], [5.768, 1.481, 15.486], [6.089, 9.77, 6.973], [7.519, 0.414, 11.653], [6.566, 1.383, 12.534], [8.081, 5.749, 9.081], [0.015, 8.896, 11.05], [1.518, 1.91, 11.449], [5.876, 3.805, 6.353], [7.177, 1.121, 16.33], [0.934, 7.694, 11.624], [5.934, 6.169, 10.569], [1.852, 3.368, 10.79], [10.291, 7.312, 8.075], [7.688, 7.738, 7.55], [4.943, 3.433, 7.664], [9.556, 9.983, 14.697], [8.811, 6.591, 7.883], [9.366, 3.856, 6.61], [3.839, 0.305, 6.308], [3.94, 8.022, 10.881], [5.399, 0.698, 6.705], [3.48, 3.516, 10.793], [9.471, 4.008, 12.473], [7.302, 5.296, 13.145], [3.15, 10.371, 12.517], [0.348, 4.632, 13.062], [7.901, 4.041, 12.311], [5.242, 8.067, 8.763], [7.376, 4.01, 10.802], [1.222, 0.841, 13.963], [3.756, 8.474, 9.334], [8.5, 3.417, 5.22], [6.584, 8.789, 8.14], [5.376, 2.01, 11.654], [0.802, 3.792, 14.322], [1.533, 9.385, 7.16], [3.312, 3.668, 7.453], [7.314, 9.8, 9.189], [6.024, 0.827, 13.949], [0.505, 9.265, 9.552], [5.182, 1.82, 7.895], [0.324, 9.968, 13.76], [7.476, 2.643, 13.01], [4.271, 3.088, 12.132], [1.046, 8.33, 8.338], [0.068, 10.074, 12.148], [8.693, 8.647, 24.153], [5.195, -0.417, 25.68], [2.866, 5.943, 19.461], [1.65, 9.669, 20.27], [1.676, 8.402, 21.933], [5.339, 4.251, 20.112], [10.393, 0.218, 20.017], [5.114, 8.348, 22.006], [10.438, 1.566, 21.634], [10.44, 4.515, 23.871], [1.689, 3.396, 24.157], [3.443, -0.741, 23.868], [3.441, 4.506, 23.862], [1.8, 9.021, 18.229], [10.443, -0.736, 23.86], [8.844, 3.099, 21.893], [1.766, 4.439, 20.431], [6.943, 5.982, 25.253], [1.691, -0.419, 25.681], [5.156, 0.602, 21.827], [5.175, 9.663, 20.325], [1.688, 2.023, 25.631], [1.242, 6.59, 17.251], [1.407, 3.89, 17.614], [5.188, 2.025, 25.635], [8.565, 4.432, 20.357], [3.441, 1.981, 23.675], [8.699, 8.36, 22.009], [6.915, 1.667, 21.57], [8.69, 4.835, 25.687], [3.395, 0.335, 20.037], [1.704, 3.153, 22.044], [1.763, 5.849, 21.851], [1.691, 0.599, 21.829], [10.442, 7.238, 23.674], [6.942, 7.236, 23.67], [6.87, 6.959, 21.54], [10.443, 5.985, 25.259], [5.192, 4.833, 25.676], [4.984, 5.816, 21.413], [10.443, 1.988, 23.673], [6.982, 5.571, 19.992], [3.443, 5.98, 25.25], [3.442, 7.232, 23.666], [10.444, 0.731, 25.255], [6.944, -0.736, 23.863], [6.943, 0.729, 25.258], [3.445, 1.766, 21.534], [7.387, 6.195, 17.062], [8.693, -0.419, 25.681], [1.692, 8.646, 24.152], [3.442, 0.73, 25.259], [10.387, 6.936, 21.552], [6.902, 0.324, 20.045], [8.692, 7.277, 25.626], [3.402, 7.052, 21.562], [5.191, 7.274, 25.624], [8.694, 2.023, 25.628], [5.192, 3.392, 24.156], [6.943, 4.511, 23.865], [8.692, 3.398, 24.158], [10.434, 1.459, 17.178], [6.914, 8.324, 20.16], [8.638, 5.86, 21.83], [1.694, 7.275, 25.625], [5.194, 8.646, 24.152], [8.673, 0.537, 21.819], [8.629, 9.578, 20.295], [1.694, 4.834, 25.682], [8.185, 9.608, 18.04], [6.937, 1.984, 23.678], [10.44, 5.293, 20.14], [7.834, 3.833, 15.97], [5.529, 5.642, 15.105], [4.908, 0.306, 16.191], [3.48, 3.294, 20.075], [9.037, 3.756, 18.362], [6.504, 4.797, 16.532], [9.375, 2.056, 14.843], [2.935, 4.501, 15.434], [5.313, 3.0, 15.557], [1.141, 8.584, 14.103], [3.454, 8.286, 19.956], [5.226, 3.123, 21.968], [4.031, 8.927, 14.472], [6.631, 9.916, 17.106], [9.537, 7.936, 16.425], [10.328, 8.183, 20.011], [3.818, 7.33, 16.958], [10.583, 2.878, 18.168], [2.551, 7.355, 18.149], [5.378, 9.416, 18.278], [5.506, 4.346, 18.0], [6.759, 8.706, 15.867], [6.959, 3.046, 20.089], [0.57, 2.66, 19.923]]}, "run_times": ["melt and quench of 2 cells with the learned potential PET-MAD, 64 runs (168 atoms): 2,217 to 6,016 s each on 4 vCPUs (AMD EPYC, Intel Xeon).", "r²SCAN relaxation, 128 runs (168 atoms): 144 to 1,282 s each on 16 vCPUs (AMD EPYC, Intel Xeon).", "HSE06 single point, 4 runs (168 atoms): 447 to 1,241 s each on 16 vCPUs (AMD EPYC, Intel Xeon)."]}